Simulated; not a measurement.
{"formula": "EuCdPb", "space_group": "P6_3mc", "property": "orbital make-up of the electronic states", "method": {"name": "r²SCAN, with Löwdin's projections of the states", "program": "our DFT code", "known_error": "In our tests on 61 crystals, our DFT code and VASP agreed within 0.05 eV on a centre and 1 point on a share nine times in ten, but another choice of orbitals often changes a share by 10 to 60% of itself, and typically moves a centre by 0.1 eV, or by 0.3 for an early metal's d and 0.7 for a metal's p."}, "notes": ["Our DFT code projects the states on free atoms' orbitals, made orthogonal by Löwdin's method, and our own script averages over energy, so counts and shares are approximate.", "A shell's centre is the mean energy of the middle 80% of its filled states, over all its element's atoms, and its marks are the means around their 10% and 90% points. Its count includes its share of the bonds, so a formally empty shell has one too.", "In our tests against measurement (in arXiv:1505.05245 and arXiv:2007.11150), r²SCAN put the d states of Zn and Cd 1.6 to 3.2 eV too high.", "Energies are from the Fermi level, and states are counted down to −12 eV, or −17 for Eu 5d, Cd 4d, Pb 6s and Pb 6p. A shell may have gaps between its marks, so its centre is a mean and needn't be a level. Weight in a distant band can pull a mark far out, and the centre too.", "Densities of states are of both spins, and are converged to about 5%, except beside narrow peaks and in dips. Those at the Fermi level are averaged over about 0.1 eV, so beside a steep edge they take in its tail.", "The rest of the states lies in shells that aren't named, such as most elements' outer s, or in no orbital, as between the atoms. Most metals' empty p shells aren't projected on, so their neighbours' counts and shares take in part of that weight.", "The d shell of Eu is wide enough to take in part of the neighbours' states, so its weight in the filled states and at the Fermi level can be too high.", "These states are calculated without spin–orbit coupling, which would split Eu 4f and Pb 6p.", "The remaining notes are on the crystal's structure and ground state.", "r²SCAN puts Eu's filled 4f levels too high, which narrows the gap of a compound of divalent Eu or closes it, and its volume can be 5% too small.", "r²SCAN can choose the wrong magnetic order in a metal."], "caution": "The crystal's structure or ground state is in some doubt; see the notes after the results.", "structure": {"cell": {"a": 5.025, "c": 7.967}, "sites": [["Eu", "2a", 0, 0, 0], ["Cd", "2b", "1/3", "2/3", 0.2009], ["Pb", "2b", "1/3", "2/3", 0.7917]], "relaxed_in": "r²SCAN", "starting_structure": "a calculated one from the Materials Project"}, "values": {"filled_shells": {"Eu 5d": {"electrons_per_atom": 1.7, "centre_eV": -2.85, "lower_mark_eV": -8.7, "upper_mark_eV": -0.7}, "Eu 4f": {"electrons_per_atom": 6.9, "centre_eV": -0.42, "lower_mark_eV": -0.5, "upper_mark_eV": -0.3}, "Cd 4d": {"electrons_per_atom": 9.9, "centre_eV": -9.44, "lower_mark_eV": -9.8, "upper_mark_eV": -9.1}, "Pb 6s": {"electrons_per_atom": 1.6, "centre_eV": -9.08, "lower_mark_eV": -10.1, "upper_mark_eV": -6.0}, "Pb 6p": {"electrons_per_atom": 3.3, "centre_eV": -2.23, "lower_mark_eV": -4.6, "upper_mark_eV": -1.0}}, "states_at_the_fermi_level_per_eV_per_atom": 0.13, "mean_states_per_eV_per_atom_in_ranges_from_the_fermi_level": {"−1.5 to 0 eV": 1.91, "−0.3 to 0 eV": 0.41, "0 to 0.3 eV": 0.14, "0 to 1.5 eV": 0.49}, "shares_at_the_fermi_level_percent": {"Eu 5d": 37, "Eu 4f": 25, "Pb 6p": 24, "Pb 6s": 2, "Cd 4d": 1, "the rest": 12}, "states_at_the_fermi_level_per_eV_per_atom_of_its_element": {"Eu 5d": 0.15, "Eu 4f": 0.1, "Cd 4d": 0.004, "Pb 6s": 0.006, "Pb 6p": 0.097}}, "ground_state": {"method": "r²SCAN", "program": "our DFT code", "energy_above_hull_meV_per_atom": 0, "magnetic_order": "ferromagnetic", "kind_of_order_is_decided_in_this_method": false}, "notes_on_the_results": {"notes": ["Within 1.5 eV of the Fermi level the density of states, per eV and atom and averaged over about 0.1 eV, is highest (10.43) at −0.40 eV. It stays above half of that from −0.53 to −0.33 eV. Within 1.5 eV of the Fermi level it is lowest (0.12) at +0.05 eV.", "The remaining notes are on the crystal's structure and ground state.", "Learned potentials relaxed some other structures of this formula and put them higher, and DFT didn't calculate them, so one may still be lower.", "The magnetic order is undecided, since the lowest states are too close to rank with confidence.", "Spin–orbit coupling takes the ground state's density of states at the Fermi level from 0.13 to 0.20 per eV per atom."]}, "run_times": {"this_property": ["Our DFT code, r²SCAN single point with density of states (6 atoms, 320 k-points, 2,025-point k-mesh for the density of states, spin-polarised): 40 s on 16 vCPUs (AMD EPYC)."]}}